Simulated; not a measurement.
{"formula": "Sr2ScGaO5", "space_group": "Ima2", "property": "point defect", "of": {"defect": "F on O's site", "site": ["O", "8c", 0.012, 0.7465, 0.2459]}, "method": {"name": "r²SCAN supercell at one k-point, searched from several starting structures in PBEsol, corrected for its size, and set against HSE06's band edges", "program": "VASP 6.6.1, with our DFT code for the band edges and the permittivity, and pydefect 0.10.1 for the correction"}, "notes": ["The remaining notes are on the crystal's structure and ground state.", "The gap in r²SCAN is typically 20 to 30% too narrow, by our tests."], "caution": "Some of these results are doubtful; see the notes after them.", "values": {"host_band_gap_eV": 4.5, "stable_charges": null, "transition_levels": [{"charges": "+1/0", "above_valence_band_eV": null, "below_conduction_band_eV": null}, {"charges": "0/-1", "above_valence_band_eV": null, "below_conduction_band_eV": null}], "formation_energy_with_fermi_level_at_valence_band_top_eV": {"+1": -2.43, "0": null, "-1": 5.76}, "formation_energy_with_fermi_level_in_mid_gap_eV": -0.18, "growth_for_these_energies": {"favours_the_defect": "most", "chemical_potentials_from_elements_at_0_K_eV": {"F": -5.09, "O": -3.71}, "in_equilibrium_with": ["elemental Ga", "solid SrSc₂O₄ from the Materials Project", "solid SrF₂ from the Materials Project"]}, "unpaired_electrons": {"+1": 0, "0": 1, "-1": 0}}, "structure": {"cell": {"a": 15.112, "b": 5.925, "c": 5.697}, "sites": [["Sr", "8c", 0.1116, 0.0205, 0], ["Sc", "4a", 0, 0, 0.4937], ["Ga", "4b", 0.25, 0.5722, 0.0238], ["O", "4b", 0.25, 0.6592, 0.3447], ["O", "8c", 0.012, 0.7465, 0.2459], ["O", "8c", 0.1441, 0.0663, 0.4721]], "relaxed_in": "r²SCAN", "starting_structure": "a calculated one from the Materials Project"}, "ground_state": {"method": "r²SCAN", "program": "our DFT code", "energy_above_hull_meV_per_atom": 0, "magnetic_order": "none"}, "notes_on_the_results": {"notes": ["Charges from +1 to −1 were calculated, in a supercell of 90 atoms whose images lie 11.8 Å apart. There, at one mean-value k-point, away from Γ, VASP relaxed 13 defect structures with PBEsol, and then, with r²SCAN, the best at each charge that the defect held. A relaxation stops, often at its first step in the second functional, once it is predicted to gain under 4 meV more in the first or 8 meV in the second, and that gain is counted. One that runs out of steps may have up to 50 meV left. The size correction (after Kumagai and Oba) uses a static permittivity of 12 to 21 by axis. Of three sites it is on the one that is lowest at a charge of +1, by 0.54 and 1.23 eV in PBEsol. Its other charges were started only there, and on another site its levels may differ.", "Aligned by the mean electrostatic potential, HSE06's valence-band top lies 0.76 eV below r²SCAN's, and its conduction-band bottom 0.33 eV above r²SCAN's, whose gap is 3.41 eV with the supercell's settings. Unless it is said below, a deep level stays put while those edges move, so its depth changes by that edge's shift.", "At a charge of +1, it has 2 Sc at 2.17 Å and 4 Sr at 2.67 to 2.84 Å, where O had 2 Sc at 2.06 Å and 4 Sr at 2.62 to 2.72 Å. At a charge of −1, it has 2 Sc at 2.17 Å and 2 Sr at 2.61 Å, where O had 2 Sc at 2.06 Å and 4 Sr at 2.62 to 2.72 Å (of which 2 Sr are now 2.92 to 2.96 Å away), and one Ga atom has moved 1.1 Å off its site. At a charge of 0 the defect has the localised electron. 32% of its orbital is on one Ga, with 43% in all on three O nearby. The Ga's 4 bonds to O, of 1.83 to 1.90 Å, lengthen by between 0.08 and 0.16 Å. The Ga moves 0.38 Å relative to those neighbours.", "The following capture's numbers are only for information, and aren't settled, since the energy of one of its two charges isn't. At a charge of 0 the defect can capture a hole from the valence-band top, which frees 4.06 eV. The atoms then move, by 4.1 amu^½ Å in mass-weighted distance, and give 1.79 eV to phonons, so the emission peaks at 2.27 eV. Of that relaxation, 0.33 eV is the correction for the cell's size, mostly for the ions' polarisation beyond it. The motion and its forces are only those within the cell. By the forces that set off that motion, the phonons' mean energy is 51 meV, and so the Huang–Rhys factor is 35. That makes the band 0.72 eV wide at half its height in the cold, and 0.82 eV at 300 K. The two states' parabolas cross 0.72 eV up, which is the classical barrier to capture without light. Any error in HSE06's gap passes into these energies.", "At a charge of −1 the extra electrons spread widely from each of the search's usual starting structures that settled in PBEsol, whose conduction band lies too low. So four distorted starting structures were relaxed again at a k-point where that band lies 0.40 eV higher. The lowest structure that kept those electrons localised was relaxed in r²SCAN at the usual k-point, and kept them there too.", "At a charge of 0 the electron is loosely trapped. In our tests such ones came out up to 1.1 eV deeper than in HSE06, so that charge's energy and levels aren't settled.", "These numbers aren't settled, and are only for information. The charges that came out stable are +1, 0 and −1. With the Fermi level at the valence-band top, the formation energy came out at 1.63 eV at a charge of 0. A localised carrier's energy is from an orbital of the distorted cell without it, and moves with its band edge from r²SCAN to HSE06. Counted from the valence-band top, the runs put the level (+1/0) at 4.06 eV and the level (0/−1) at 4.13 eV.", "F₂ and O₂ are taken as no richer than at 1000 K and 1 bar, and all else is at 0 K. With the Fermi level less than 2.43 eV above the valence-band top its energy is below zero, so it would form until it had pushed the Fermi level back.", "Only the nearest neighbours are listed, so longer bonds may be left out. HSE06 often makes so wide a gap too narrow, by a few tenths of an eV or, in the widest, by over 2 eV, so levels may lie further from one edge or both than is given, and one just inside the true gap may be missed. The edges' error also passes into the formation energies of charged states, and of those with a shallow or localised carrier."], "on_the_method": {"known_error": "Twenty donors' levels were 0.15 eV from measured ones on average, but the seven deeper than 0.1 eV were 0.4 off and the worst 1.4; formation energies were 0.5 eV off for Schottky and Frenkel pairs, nearly all in halides, and a like calculation of neutral oxygen vacancies was 0.8 eV off."}}, "run_times": {"this_property": ["Our DFT code, r²SCAN single point (18 atoms, 32 k-points): 11 s on 4 vCPUs (AMD EPYC).", "Our DFT code, HSE06 single point (18 atoms, 32 k-points): 54 s on 16 vCPUs (AMD EPYC).", "Our DFT code, r²SCAN single point with band energies (18 atoms, 75 k-points, bands at 4 k-points): 16 s on 4 vCPUs (AMD EPYC).", "Our DFT code, r²SCAN DFPT Γ-point phonons, permittivity and Born charges with their ground state (18 atoms, 32 k-points, further k-points of its own for the field's response): 6.7 min on 4 vCPUs (AMD EPYC 7R43).", "pydefect, finite-size charge corrections, 21 runs: 2 to 3 s each on 4 vCPUs (AMD EPYC), summing to 50 s.", "Its runs, timed or not, include those on the perfect crystal, and any on an element, but not those behind its hull of competing phases."]}}